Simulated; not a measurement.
{"formula": "CaMgCoF6", "space_group": "P-31c", "property": "lattice thermal conductivity", "of": {"temperature_K": 300}, "method": {"name": "the phonons' Boltzmann equation with three-phonon, four-phonon and isotope scattering but none by spins, and wave-like tunnelling between branches, on forces from r²SCAN+U", "program": "The DFT code, phono3py 4.13 and FourPhonon 1.3, with our own scripts for the force constants", "known_error": "In our test of r²SCAN near 300 K on 44 crystals that are bonded in three dimensions, it lay typically 13% above single crystals' measured values and 50% above polycrystals', and one in ten was off by a factor of 2. None of those was a metal or a magnet, or held hydrogen."}, "notes": ["The crystal is taken as perfectly ordered, and any mixing of its elements on one kind of site, as in a solid solution, would usually lower the conductivity, and greatly if their masses differ widely.", "The conductivity is a mean over directions, for the perfect lattice as it is at 0 K, whether or not that survives to this temperature.", "The force constants were fitted to the forces in 78 randomly displaced supercells, with Born charges found by perturbation theory with PBEsol+U, on the crystal as relaxed in that, with a U of 3.32 eV on Co.", "The forces are those of the ferromagnetic state that was calculated, at 0 K. Heat that the spins carry is left out, and so is their scattering of phonons. That scattering would lower the lattice's part, above all where the spins are disordered. In our test at 300 K, MnF₂, MnO and MnTe, and NiO and Fe₂O₃ with a U, came out at 0.7 to 1.4 times their measured conductivities, but Cr₂O₃ at 3.4 times.", "The strongest bonds set the cubic forces' share, which says little of a loosely held atom.", "The carriers' medians are weighted by the heat that each mode carries, and that of the free path needn't be the product of the other two. These medians follow whichever modes still carry the heat, so more scattering can raise them.", "Branches are counted from the lowest at each wavevector.", "The phonons' mesh has 405 wavevectors, and a listed mode's share of the heat is that of all its equivalent wavevectors together. The modes nearest Γ also stand for the longer waves that the mesh misses, so their shares, and those of the lowest frequencies, depend on the mesh.", "Tunnelling between branches is in the conductivity, and is left out of the shares of the heat and of the medians.", "The heat capacity and the diffusivity too are the vibrations' alone.", "Wavevectors q are in the reciprocal axes of the conventional cell.", "The remaining notes are on the crystal's structure and ground state.", "In our tests on five chlorides and bromides, the gap in r²SCAN with a U was up to 1.5 eV too narrow. We have tested no fluoride, whose gap may be several eV too narrow.", "r²SCAN+U can choose the wrong magnetic order, or give one to a crystal that really has none."], "caution": "The crystal's structure or ground state is in some doubt; see the notes after the results.", "structure": {"cell": {"a": 5.242, "c": 9.667}, "sites": [["Ca", "2b", 0, 0, 0], ["Mg", "2c", "1/3", "2/3", 0.25], ["Co", "2d", "2/3", "1/3", 0.25], ["F", "12i", 0.0085, 0.3553, 0.1389]], "relaxed_in": "r²SCAN+U (U = 2.3 eV on Co)", "starting_structure": "a calculated one from the Alexandria database"}, "values": {"conductivity_W_per_m_K": 6.1, "conductivity_by_axis_W_per_m_K": {"a": 6.8, "b": 6.8, "c": 4.8}, "isotopically_pure_conductivity_W_per_m_K": 6.1, "conductivity_in_100_nm_grains_W_per_m_K": 4.5, "conductivity_by_axis_within_one_100_nm_grain_W_per_m_K": {"a": 5.0, "b": 5.0, "c": 3.6}, "frequency_below_which_heat_is_carried_in_100_nm_grains_cm-1": {"50%": 85, "90%": 237}, "percent_of_heat_by_the_lowest_three_branches_in_100_nm_grains": 52, "lattice_thermal_diffusivity_mm2_per_s": 2.2, "isochoric_heat_capacity_MJ_per_m3_K": 2.74, "heat_carriers": {"median_free_path_nm": 28, "median_speed_km_per_s": 2.9, "median_lifetime_ps": 7.9, "percent_of_heat_capacity_that_carries_half_the_heat": 1.0}, "frequency_below_which_heat_is_carried_cm-1": {"50%": 66, "90%": 199}, "percent_of_heat_by_frequency_cm-1": {"0 to 50": 27, "50 to 100": 44, "100 to 150": 12, "150 to 200": 7, "200 to 250": 4, "250 to 300": 3, "over 300": 4}, "percent_of_heat_by_branch": {"1": 22, "2": 18, "3": 23, "4": 4, "5": 6, "6": 3, "7 to 54": 24}, "modes_that_carry_the_most_heat": [{"branch": 3, "at": "q = (1/9, 0, 0)", "equivalent_wavevectors": 6, "frequency_cm-1": 51, "speed_km_per_s": 6.2, "lifetime_ps": 22, "percent_of_heat": 7.8}, {"branch": 1, "at": "q = (1/9, 0, 1/5)", "equivalent_wavevectors": 12, "frequency_cm-1": 29, "speed_km_per_s": 2.9, "lifetime_ps": 46, "percent_of_heat": 6.0}, {"branch": 3, "at": "q = (1/9, 0, 1/5)", "equivalent_wavevectors": 12, "frequency_cm-1": 66, "speed_km_per_s": 5.7, "lifetime_ps": 10, "percent_of_heat": 4.8}, {"branch": 2, "at": "q = (1/9, 0, 1/5)", "equivalent_wavevectors": 12, "frequency_cm-1": 36, "speed_km_per_s": 3.7, "lifetime_ps": 20, "percent_of_heat": 4.0}, {"branch": 1, "at": "q = (1/9, 0, 0)", "equivalent_wavevectors": 6, "frequency_cm-1": 24, "speed_km_per_s": 2.9, "lifetime_ps": 44, "percent_of_heat": 3.3}, {"branch": 2, "at": "q = (1/9, 0, 0)", "equivalent_wavevectors": 6, "frequency_cm-1": 32, "speed_km_per_s": 3.8, "lifetime_ps": 22, "percent_of_heat": 3.0}, {"branch": 3, "at": "q = (0, 0, 1/5)", "equivalent_wavevectors": 2, "frequency_cm-1": 35, "speed_km_per_s": 4.9, "lifetime_ps": 35, "percent_of_heat": 2.3}, {"branch": 1, "at": "q = (1/9, 0, 2/5)", "equivalent_wavevectors": 12, "frequency_cm-1": 43, "speed_km_per_s": 3.0, "lifetime_ps": 17, "percent_of_heat": 1.8}], "heat_capacity_weighted_anharmonic_linewidth_percent_of_frequency": 1.9, "cubic_forces_at_classical_thermal_displacements_percent_of_harmonic": 21, "four_phonon_percent_of_heat_carrying_phonons_scattering": 8, "tunnelling_percent_of_conductivity": 10}, "ground_state": {"method": "r²SCAN+U", "program": "dft", "energy_above_hull_meV_per_atom": 26, "magnetic_order": "ferromagnetic", "kind_of_order_is_decided_in_this_method": false}, "notes_on_the_results": {"notes": ["The conductivity would be 8% higher without four-phonon scattering, and unchanged in the relaxation-time approximation.", "Our own correction for the longest sound waves, which phono3py's mesh samples poorly, gives 13% of the conductivity.", "The grains' walls are taken to scatter every phonon. The conductivity in grains includes 0.61 W/(m K) of tunnelling, which was calculated again with the walls' scattering added to the modes' widths. The values by axis within one grain include tunnelling.", "Tunnelling isn't calculated again for the mean values without four-phonon scattering and with one isotope of each element, but is held at 0.61 W/(m K).", "By the fitted force constants, the lowest optical mode at Γ is 100 cm⁻¹, moving the atoms mostly perpendicular to c, with 56% of its kinetic energy on F, 33% on Co and 11% on Mg; and the lowest mode of the waves that double the cell, at M, is 60 cm⁻¹, with 34% of its kinetic energy on Co, 30% on Ca and 29% on F. A mode can be low because its atoms are heavy, so these shares needn't show which atom is held most loosely.", "A separate calculation of its harmonic spectrum, by frozen waves, found no imaginary mode at its own wavevectors.", "The remaining notes are on the crystal's structure and ground state.", "The magnetic order is undecided, since the lowest states are too close to rank with confidence."]}, "run_times": {"this_property": ["Drawing of randomly displaced supercells: 2 s on 4 vCPUs (AMD EPYC).", "r²SCAN+U single point, 82 runs (spin-polarised): from 16 s (54 atoms, 6 k-points) to 68 s (90 atoms, 2×2×2 k-mesh) on 16 vCPUs, summing to 52 min.", "PBEsol+U single point, 5 runs (18 atoms, spin-polarised): from 8 s (32 k-points, light settings) to 24 s (196 k-points) on 4 vCPUs (AMD EPYC), summing to 62 s.", "PBEsol+U search for the lowest filling of the orbitals, 2 runs (18 atoms, 12 k-points, spin-polarised, light settings): 5 to 42 s each on 4 vCPUs (AMD EPYC).", "PBEsol+U relaxation (18 atoms, 48 k-points, spin-polarised, 4 steps): 16 s on 4 vCPUs (AMD EPYC).", "PBEsol+U single point with band energies (18 atoms, 196 k-points, bands at 53 k-points, spin-polarised): 14 s on 16 vCPUs (AMD EPYC).", "PBEsol+U single point with band energies (18 atoms, 196 k-points, bands at 9 k-points, spin-polarised): 25 s on 4 vCPUs (AMD EPYC).", "PBEsol+U DFPT permittivity and Born charges with their ground state (18 atoms, 48 k-points, spin-polarised): 1.8 min on 16 vCPUs (AMD EPYC).", "phono3py and FourPhonon, phonon Boltzmann transport with three-phonon scattering and randomly sampled four-phonon processes, after a fit of force constants to given forces (18 atoms, 405 three-phonon q-points): 3.7 min on 16 vCPUs (AMD EPYC).", "Together these used 15 vCPU-hours."]}}